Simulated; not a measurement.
{"formula": "Ba6ZnCo5Si6O24", "space_group": "P1", "property": "orbital make-up of the electronic states", "method": {"name": "r²SCAN+U (U = 2.3 eV on Co), with Löwdin's projections of the states", "program": "our DFT code", "known_error": "In our tests on eleven compounds of Cr to Ni, VASP's U, which acts on other orbitals than our DFT code's, gave the d states 1 to 9 points more of the valence edge, in one made the lowest empty state another band's, and moved the d states' centre up by up to 0.4 eV and the anion's p down by up to 0.6 in the five where those were compared, while another choice of orbitals often changes a share by 10 to 60% of itself."}, "notes": ["Our DFT code projects the states on free atoms' orbitals, made orthogonal by Löwdin's method, and our own script averages over energy, so counts and shares are approximate.", "A shell's centre is the mean energy of the middle 80% of its filled states, over all its element's atoms, and its marks are the means around their 10% and 90% points. Its count includes its share of the bonds, so a formally empty shell has one too.", "What a shell has below the lowest energy that is counted, as in the 2s bands of N, O and F, is left out, so its count can be short.", "In our tests against measurement (in arXiv:1505.05245 and arXiv:2007.11150), r²SCAN put the d states of Zn and Cd 1.6 to 3.2 eV too high.", "Energies are from the valence-band top, and states are counted down to −12 eV, or −17 for Ba 5p and Zn 3d. A shell may have gaps between its marks, so its centre is a mean and needn't be a level. Weight in a distant band can pull a mark far out, and the centre too.", "The U lowers the filled states of the shell that it acts on and raises the empty ones, so these figures depend on its size.", "The shares of the highest filled and the lowest empty state are means over any states that are degenerate with them. Those within 0.3 eV can differ, since a flatter band nearby can outweigh that state.", "The rest of the states lies in shells that aren't named, such as most elements' outer s, or in no orbital, as between the atoms. At the lowest empty state it is so large that the named shells are a poor description. Most metals' empty p shells aren't projected on, so their neighbours' counts and shares take in part of that weight.", "The empty d shell of Ba is projected on for the shares, and not for the counts.", "The d shell of Ba is wide enough to take in part of the neighbours' states, so its weight in the filled states can be too high.", "These states are calculated without spin–orbit coupling, which would split Ba 5p.", "The remaining notes are on the crystal's structure and ground state.", "In our tests on oxides, the gap in r²SCAN with a U missed measured ones by 0.5 eV on average, and was about as often too wide as too narrow.", "r²SCAN+U can choose the wrong magnetic order, or give one to a crystal that really has none."], "caution": "The crystal's structure or ground state is in some doubt; see the notes after the results.", "structure": {"cell": {"a": 8.691, "b": 9.121, "c": 9.127, "alpha": 60.12, "beta": 89.98, "gamma": 90}, "sites": [["Ba", "1a", 0, 0, 0], ["Ba", "1a", 0.005, 0.3318, 0.3386], ["Ba", "1a", 0.0369, 0.6652, 0.6716], ["Ba", "1a", 0.5002, 0.332, 0.3358], ["Ba", "1a", 0.505, -0.0009, 0.0047], ["Ba", "1a", 0.5365, 0.6626, 0.6725], ["Zn", "1a", 0.3146, 0.3355, 0.9891], ["Co", "1a", 0.3155, 0.679, 0.3422], ["Co", "1a", 0.3171, 0.9796, 0.6835], ["Co", "1a", 0.8142, 0.3507, 0.6583], ["Co", "1a", 0.8163, 0.6527, 0.9999], ["Co", "1a", 0.8166, 0.993, 0.3568], ["Si", "1a", 0.2125, 0.0061, 0.3427], ["Si", "1a", 0.2133, 0.651, 0.0124], ["Si", "1a", 0.2144, 0.3363, 0.6595], ["Si", "1a", 0.7142, 0.3235, 1.0017], ["Si", "1a", 0.713, 0.6786, 0.3301], ["Si", "1a", 0.7122, 0.9928, 0.6851], ["O", "1a", 0.0346, 0.3847, 0.6042], ["O", "1a", 0.0348, 0.5921, 0.0194], ["O", "1a", 0.0352, 0.0115, 0.3995], ["O", "1a", 0.2267, 0.8569, 0.9108], ["O", "1a", 0.2235, 0.9058, 0.2366], ["O", "1a", 0.2304, 0.2321, 0.8652], ["O", "1a", 0.2734, 0.2232, 0.5771], ["O", "1a", 0.2699, 0.202, 0.2293], ["O", "1a", 0.272, 0.5695, 0.2074], ["O", "1a", 0.3061, 0.5767, 0.9074], ["O", "1a", 0.3063, 0.5156, 0.5847], ["O", "1a", 0.3095, 0.9017, 0.5184], ["O", "1a", 0.5346, 0.7378, 0.3242], ["O", "1a", 0.535, 0.9341, 0.746], ["O", "1a", 0.5348, 0.3152, 0.9537], ["O", "1a", 0.7248, 0.0979, 0.4792], ["O", "1a", 0.7291, 0.4239, 0.1075], ["O", "1a", 0.7262, 0.4726, 0.43], ["O", "1a", 0.7657, 0.1082, 0.767], ["O", "1a", 0.7752, 0.129, 0.1128], ["O", "1a", 0.7714, 0.7617, 0.1347], ["O", "1a", 0.8075, 0.7499, 0.4364], ["O", "1a", 0.8054, 0.4304, 0.8221], ["O", "1a", 0.8115, 0.8183, 0.7578]], "relaxed_in": "r²SCAN+U (U = 2.3 eV on Co)", "starting_structure": "a calculated one from the Alexandria database"}, "values": {"filled_shells": {"Ba 5p": {"electrons_per_atom": 5.9, "centre_eV": -11.21, "lower_mark_eV": -11.4, "upper_mark_eV": -10.3}, "Zn 3d": {"electrons_per_atom": 9.9, "centre_eV": -4.76, "lower_mark_eV": -5.9, "upper_mark_eV": -2.3}, "Co 3d": {"electrons_per_atom": 7.2, "centre_eV": -2.44, "lower_mark_eV": -5.3, "upper_mark_eV": -0.1}, "Si 3p": {"electrons_per_atom": 0.9, "centre_eV": -4.49, "lower_mark_eV": -5.9, "upper_mark_eV": -2.3}, "O 2p": {"electrons_per_atom": 5.3, "centre_eV": -3.03, "lower_mark_eV": -5.9, "upper_mark_eV": -1.0}}, "shares_within_0.3_eV_of_the_valence_band_top_percent": {"Co 3d": 66, "O 2p": 31, "Ba 5d": 1, "the rest": 1}, "shares_within_0.3_eV_of_the_conduction_band_bottom_percent": {"Co 3d": 73, "Ba 5d": 10, "O 2p": 6, "Si 3p": 1, "the rest": 10}, "shares_of_the_highest_filled_state_percent": {"Co 3d": 62, "O 2p": 35, "Ba 5d": 1, "the rest": 1}, "shares_of_the_lowest_empty_state_percent": {"Co 3d": 10, "Ba 5d": 5, "O 2p": 4, "Si 3p": 1, "the rest": 81}, "other_spins_edge_below_the_valence_band_top_eV": 0.03, "other_spins_edge_above_the_conduction_band_bottom_eV": 0.0, "top_and_bottom_have_opposite_spins": false}, "ground_state": {"method": "r²SCAN+U", "program": "our DFT code", "energy_above_hull_meV_per_atom": 16, "magnetic_order": "ferrimagnetic", "kind_of_order_is_decided_in_this_method": false}, "notes_on_the_results": {"notes": ["The highest energy at which Ba 5p holds most of the states is −10.99 eV, and the next band begins 3.90 eV above that.", "The remaining notes are on the crystal's structure and ground state.", "The magnetic order is undecided, since the lowest states are too close to rank with confidence.", "The electrons with a U may settle in several states, and this is the lowest that a search found in this cell."]}, "run_times": {"this_property": ["Our DFT code, r²SCAN+U single point with density of states, 2 runs (42 atoms, 48 k-points, 7×7×7 k-mesh for the density of states, spin-polarised): 12 to 33 min each on 16 vCPUs.", "Of these, the runs added for the analysis of the shells (methods run: r²SCAN+U) used 3.1 vCPU-hours.", "Of these, the runs added for the analysis of the band edges (methods run: r²SCAN+U) used 8.7 vCPU-hours.", "A calculation may also rest on runs that weren't added for it."]}}